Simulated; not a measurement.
{"formula": "SrNi2In", "space_group": "R3m", "property": "Bader charges", "method": {"name": "r²SCAN, with Bader's analysis of the density", "program": "our DFT code", "known_error": "In our tests on over 100 crystals, our DFT code's and VASP's mean charges of an element differed by 0.01 e in the median, and by about 0.3 e at most, in perchlorates, where our DFT code's match a calculation with all the electrons."}, "notes": ["A Bader charge is not an oxidation state: in a salt it's usually smaller, and in an alloy it also counts how the atoms share the space.", "Our own script averages the atoms' charges, and gives any maximum of the density on a bond between two like atoms of a non-metal or metalloid to those atoms.", "Electrons between the atoms, as in an electride, count as an atom's unless the density has a maximum there."], "caution": "The crystal's structure or ground state is in some doubt; see the notes after the results.", "structure": {"cell": {"a": 4.106, "c": 17.9}, "sites": [["Sr", "3a", 0, 0, 0], ["Ni", "3a", 0, 0, 0.213], ["Ni", "3a", 0, 0, 0.5452], ["In", "3a", 0, 0, 0.8103]], "relaxed_in": "r²SCAN", "starting_structure": "a calculated one from the Alexandria database"}, "values": {"mean_charges_e": {"Sr": 1.32, "Ni": -0.56, "In": -0.2}, "mean_basin_volumes_Å3": {"Sr": 21.2, "Ni": 18.4, "In": 29.1}}, "ground_state": {"method": "r²SCAN", "program": "our DFT code", "energy_above_hull_meV_per_atom": 133, "magnetic_order": "ferromagnetic", "kind_of_order_is_decided_in_this_method": false}, "notes_on_the_results": {"notes": ["The remaining notes are on the crystal's structure and ground state.", "Another structure of this formula, one from OQMD in space group Pmma, lies 54 meV per atom below the crystal.", "The magnetic order is undecided, since the lowest states are too close to rank with confidence. DFT often gives a metal weak moments that the real one lacks, so this one's may not be real."]}, "run_times": {"this_property": ["Our DFT code, r²SCAN single point with Bader charges (4 atoms, 2,704 k-points, spin-polarised): 58 s on 16 vCPUs (Intel Xeon)."]}}